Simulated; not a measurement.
{"formula": "Ti3NbMo", "space_group": "C2/m", "property": "Bader charges", "method": {"name": "r²SCAN, with Bader's analysis of the density", "program": "our DFT code", "known_error": "In our tests on over 100 crystals, our DFT code's and VASP's mean charges of an element differed by 0.01 e in the median, and by about 0.3 e at most, in perchlorates, where our DFT code's match a calculation with all the electrons."}, "notes": ["Sites are numbered by element in the order of the structure's list, and are given only where an element's atoms differ by 0.05 e or more.", "A Bader charge is not an oxidation state: in a salt it's usually smaller, and in an alloy it also counts how the atoms share the space.", "Our own script averages the atoms' charges, and gives any maximum of the density on a bond between two like atoms of a non-metal or metalloid to those atoms.", "Electrons between the atoms, as in an electride, count as an atom's unless the density has a maximum there."], "caution": "The crystal's structure or ground state is in some doubt; see the notes after the results.", "values": {"mean_charges_e": {"Ti": 0.62, "Nb": -0.38, "Mo": -1.47}, "charges_of_unlike_sites_e": {"Ti1": 0.77, "Ti2": 0.71, "Ti3": 0.38}, "mean_basin_volumes_Å3": {"Ti": 13.8, "Nb": 20.5, "Mo": 22.6}}, "structure": {"cell": {"a": 16.295, "b": 3.194, "c": 6.623, "beta": 101.56}, "sites": [["Ti", "4i", 0.0003, 0, 0.2817], ["Ti", "4i", 0.1922, 0, 0.3619], ["Ti", "4i", 0.4087, 0, 0.9548], ["Nb", "4i", 0.1991, 0, 0.8463], ["Mo", "4i", 0.395, 0, 0.4338]], "relaxed_in": "r²SCAN", "starting_structure": "a calculated one from the Alexandria database"}, "ground_state": {"method": "r²SCAN", "program": "our DFT code", "energy_above_hull_meV_per_atom": 30, "magnetic_order": "antiferromagnetic", "kind_of_order_is_decided_in_this_method": false}, "notes_on_the_results": {"notes": ["The remaining notes are on the crystal's structure and ground state.", "The magnetic order is undecided, since the lowest states are too close to rank with confidence. Only some starts reach its moments, and DFT often gives such a metal moments that the real one lacks, so this one's may not be real."]}, "run_times": {"this_property": ["Our DFT code, r²SCAN single point with Bader charges (20 atoms, 320 k-points, spin-polarised): 2.9 min on 16 vCPUs (AMD EPYC)."]}}